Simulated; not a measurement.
{"formula": "MgMnPt4Ga2", "space_group": "C2/m", "property": "electric field gradients and quadrupole couplings", "method": {"name": "r²SCAN", "program": "dft", "known_error": "These runs use the DFT code's usual PAW data, as the ground state did."}, "notes": ["The gradients are for atoms at rest. Vzz is the tensor's principal value of largest size. A coupling is the size of eQVzz/h, for the isotope's tabulated quadrupole moment Q (Stone, IAEA, INDC(NDS)-0833, 2021). A site's number counts its element's sites in the structure's order.", "Spin–orbit coupling is left out, which can move the gradients at and beside Pt. In our tests it moved some heavy elements' by next to nothing, and Bi's in Bi₂Se₃ by over half.", "The gradients are those of the magnetic state, whose order, uneven filling of the orbitals or slight distortion can give a site a gradient or an asymmetry that the structure's symmetry forbids. Where it makes a site's atoms differ, the largest is given. An NQR line leaves out the hyperfine field of that order, which would split it.", "The remaining notes are on the crystal's structure and ground state.", "r²SCAN can give a metal moments that are too large, or that the real one lacks, and can choose the wrong order."], "caution": "Some of these results are doubtful; see the notes after them.", "structure": {"cell": {"a": 7.315, "b": 4.567, "c": 7.314, "beta": 102.64}, "sites": [["Mg", "2a", 0, 0, 0], ["Mn", "2d", 0, 0.5, 0.5], ["Pt", "4i", 0.1264, 0, 0.378], ["Pt", "4i", 0.3761, 0, 0.1281], ["Ga", "4i", 0.2524, 0, 0.751]], "relaxed_in": "r²SCAN", "starting_structure": "a calculated one from the Alexandria database"}, "values": {"sites": {"Mg": {"Vzz_1e21_V_per_m2": 0.29, "asymmetry": 0.76, "isotope": "25Mg", "quadrupole_coupling_size_MHz": 1.38, "highest_NQR_line_MHz": 0.379}, "Mn": {"Vzz_1e21_V_per_m2": 0.86, "asymmetry": 0.27, "isotope": "55Mn", "quadrupole_coupling_size_MHz": 6.87, "highest_NQR_line_MHz": 2.03}, "Pt1": {"Vzz_1e21_V_per_m2": -11.9, "asymmetry": 0.21, "Vzz_axis": "towards a neighbouring Pt"}, "Pt2": {"Vzz_1e21_V_per_m2": -14.2, "asymmetry": 0.13, "Vzz_axis": "towards a neighbouring Pt"}, "Ga": {"Vzz_1e21_V_per_m2": 0.76, "asymmetry": 0.06, "isotope": "69Ga", "quadrupole_coupling_size_MHz": 3.15, "highest_NQR_line_MHz": 1.58}}}, "ground_state": {"method": "r²SCAN", "program": "dft", "energy_above_hull_meV_per_atom": 58, "magnetic_order": "ferromagnetic"}, "notes_on_the_results": {"notes": ["By Löwdin's projections in the DFT code, Pt1's d orbitals hold 9.12 electrons, and dxy + dx²−y² − (dxz + dyz)/2 − dz² is +0.10, with z along the axis of Vzz; Pt2's d orbitals hold 9.18 electrons, and dxy + dx²−y² − (dxz + dyz)/2 − dz² is +0.09, with z along the axis of Vzz. These counts move charge from anions to cations, so they compare only between sites with like neighbours, and to about 0.03 electron. A positive imbalance makes Vzz more positive, but uneven p orbitals, which aren't counted, often outweigh it.", "The gradient at Pt1 and Pt2 is what is left of large parts that cancel.", "At Mg, Mn and Ga, a coarser mesh of k-points may change the gradient by up to a quarter, or by 0.04 × 10²¹ V/m² where it is small.", "We haven't compared a gradient at Pt1 and Pt2 with measurement, so the known error doesn't cover it.", "The remaining notes are on the crystal's structure and ground state.", "The crystal's relaxation began in space group R-3m with 8 atoms in the primitive cell, and didn't keep that symmetry."]}, "run_times": {"this_property": ["r²SCAN single point with electric field gradients (16 atoms, 756 k-points, spin-polarised): 3.3 min on 16 vCPUs (Intel Xeon).", "r²SCAN single point with electric field gradients on a coarser k-mesh as a check (16 atoms, 384 k-points, spin-polarised): 93 s on 16 vCPUs (Intel Xeon).", "r²SCAN single point (16 atoms, 432 k-points, spin-polarised): 2.9 min on 16 vCPUs (Intel Xeon).", "Together these used 2.1 vCPU-hours."]}}